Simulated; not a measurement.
{"step": "CH3N(C)CH2CN(CH)CH3* → CH3N(C)CH2C* + CH3NCH*", "face": "Ni(111)", "about": "Part of a network of reactions for the thermal atomic layer deposition of Ni on itself. The slab was cut from the crystal at rev-vdW-DF2's lattice (a = 3.497 Å), and is 6.1 Å thick, with its lowest 50% of atoms held. It's a magnet in rev-vdW-DF2, with up to 0.7 μB on an atom, and the learned potentials that proposed its structures take no spin. In rev-vdW-DF2's tests of this slab with Cl, CO and an adatom, a finer k-mesh than the energies' moved an energy of adsorption by up to 0.01 eV (0.8%), a wider cell (where the site was the same) by 0.007 eV (0.4%), and more held layers by 0.01 eV (0.6%), where the percentages are of those energies' mean size. r²SCAN+rVV10 makes the clean slab a stronger magnet than rev-vdW-DF2 does (0.81 μB an atom against 0.65), and can stand apart on it: counted from CH₄ and H₂, it puts a C atom 0.48 eV higher, against at most 0.13 on the pure metals without spin.", "method": "Plane-wave PAW DFT in our DFT code. rev-vdW-DF2 made the structures and vibrations, from starts that learned potentials proposed, and r²SCAN+rVV10, optB88-vdW and RPBE are single points on those structures. optB88-vdW is close kin to rev-vdW-DF2, so their agreement shows little, and RPBE has no dispersion, so it binds large fragments too weakly. A star marks what is adsorbed. Each fragment is alone in its cell on a clean face, where a film that grows is crowded and rough. Energies are electronic, with no zero-point energy unless they say so. The slab is Ni64, with its lowest 32 atoms held, in a cell of 0.85 nm² by 22.5 Å, with a dipole correction. Its k-mesh is 2×2 shifted for structures and 3×3 shifted for energies, which are extrapolated from a Gaussian smearing of 0.2 eV. Each energy had a search for lower electronic states. rev-vdW-DF2's also tested for a magnet, and the other methods have spin only where it found one. Wavenumbers are with the slab held still, so by the reduced mass the stretch of a bond to one of its atoms is too low, by up to about half where that atom is much the lighter. Reactants and products are each at their lowest found, and apart, from runs that aren't among those timed here. Atoms count as bonded within 1.22 times the sum of their covalent radii plus 0.1 Å, and hollows of different stacking aren't told apart.", "search": "The learned potential PET-MAD began 18 scans and 40 guesses with the bonds half made, and refined the lowest, which it also tried at 24 other places. Another learned potential climbed from 32 copies of the lowest tops. DFT tried 3 of the lowest paths, and a lower one may exist. Moves between sites and conformers are taken to be faster than the step. One calculator jumped between all these structures, which is the likely cause of any warning on its trajectory's energy.", "known_errors": ["Against 15 barriers of small molecules on Ru, Rh, Ir and NiAl, derived from measurements (three are those of functionals that match molecular beams, one of them RPBE), the mean absolute error was 0.41 eV (46% of the mean size) in rev-vdW-DF2, 0.50 (55%) in r²SCAN+rVV10, 0.35 (39%) in optB88-vdW and 0.16 (18%) in RPBE. On average rev-vdW-DF2 put the 7 from the gas 0.56 eV (77%) too low, the 5 splittings on the surface 0.29 eV (31%) too low and the 3 recombinations 0.28 eV (22%) too high. In rev-vdW-DF2, 29 differences between them of over 0.2 eV (0.87 on average) were 58% off, and 86% had the right sign. So rev-vdW-DF2 missed our pass mark (0.2 eV and 25%, with differences under 50% off and 85% right in sign). RPBE met it. Trends between faces are barely tested. No measured case had a halogen, a precursor or a large ligand, or was on Mo or a silicide.", "A random 162 steps were searched again on PET-MAD alone, about three times as hard and from another seed. In rev-vdW-DF2 its top was over 0.1 eV lower (about 14% of a typical barrier) in 24, and that much higher in 11. Only 10 of the lower ones were converged saddles that lead to the products, and those were at most 0.5 eV lower.", "As a test of the program alone, VASP made r²SCAN+rVV10 single points on the same structures for 1099 steps of smaller fragments without spin. Its barriers differed from our DFT code's by a mean 0.004 eV (0.6% of their mean size), and by at most 0.03."], "outcome": "The top is a saddle that was converged on DFT's forces, with a negative curvature along its mode. DFT relaxations from its two sides gave the structures before and after it. Those could stop at 0.05 eV/Å, so either may be a shelf and no true minimum.", "top_above_the_reactants_eV": {"rev-vdW-DF2": 0.53, "r²SCAN+rVV10": 0.63, "optB88-vdW": 0.52, "RPBE": 0.53, "range": "0.11 eV, 20% of their mean size (0.11 eV without RPBE)"}, "reaction_energy_eV": {"rev-vdW-DF2": -0.71, "r²SCAN+rVV10": -0.68, "optB88-vdW": -0.72, "RPBE": -0.89, "range": "0.21 eV, 28% of their mean size (0.04 eV without RPBE)", "signs": "agree"}, "rates": {"about": "By transition-state theory, at kT/h over the highest in free energy of the top and the two sides, with no tunnelling, diffusion or count of equivalent paths. Where two fragments meet, a constant is per site, and is to be multiplied by both coverages. The adsorbate's atoms vibrate harmonically on a rigid slab, with imaginary modes and those under 50 cm⁻¹ raised to that, which understates the entropy of what is loosely bound.", "°C": [200, 300, 400], "forward": {"rev-vdW-DF2_zero_point_change_to_the_top_eV": -0.05, "rev-vdW-DF2_prefactor_over_the_top_at_300_°C_per_s": "6.6e+12", "log10_rate_constant_per_s": {"rev-vdW-DF2": [7.6, 8.6, 9.3], "r²SCAN+rVV10": [6.6, 7.7, 8.5], "optB88-vdW": [7.8, 8.7, 9.4], "RPBE": [7.7, 8.6, 9.3], "range": [1.2, 1.0, 0.9], "range_without_RPBE": [1.2, 1.0, 0.9]}}, "backward": {"rev-vdW-DF2_zero_point_change_to_the_top_eV": -0.03, "rev-vdW-DF2_prefactor_over_the_top_at_300_°C_per_s": "2.1e+12", "log10_rate_constant_per_s": {"rev-vdW-DF2": [-0.6, 1.6, 3.2], "r²SCAN+rVV10": [-1.3, 1.1, 2.7], "optB88-vdW": [-0.6, 1.7, 3.3], "RPBE": [-2.5, 0.1, 1.9], "range": [1.9, 1.6, 1.4], "range_without_RPBE": [0.7, 0.6, 0.6]}}}, "in_rev-vdW-DF2": {"apart": {"CH3N(C)CH2CN(CH)CH3*": "C to 3 Ni (×2); C to 2 Ni; N to 1 Ni", "CH3NCH*": "C to 2 Ni; N to 2 Ni", "CH3N(C)CH2C*": "C to 3 Ni (×2)"}, "along_the_path": {"before": {"eV_against_the_top_on_the_structures_mesh": -0.54, "parting_C10–N11_Å": 1.44, "bonded": "C to 3 Ni (×2); C to 2 Ni; N to 1 Ni"}, "top": {"eV_against_the_top_on_the_structures_mesh": 0.0, "parting_C10–N11_Å": 1.89, "bonded": "C to 3 Ni (×2); N to 1 Ni; C to 2 Ni"}, "after": {"eV_against_the_top_on_the_structures_mesh": -0.92, "parting_C10–N11_Å": 2.92, "bonded": "C to 3 Ni (×3); N to 2 Ni"}}, "at_the_top": {"bonds_to_the_slab_Å": {"C1–Ni(s)": [1.82, 1.87, 1.9], "C10–Ni(s)": [1.86, 1.93, 1.96], "N11–Ni(s)": [1.94], "C12–Ni(s)": [1.88, 2.0]}, "own_bonds_Å": {"C1–N2": 1.34, "N2–C3": 1.45, "N2–C7": 1.46, "C7–C10": 1.52, "N11–C12": 1.37, "N11–C14": 1.46}, "bader_charge_e": -0.82, "bader_charges_e": {"C1": 0.1, "N2": -1.1, "C3": 0.35, "C7": 0.36, "C10": -0.27, "N11": -0.98, "C12": 0.17, "C14": 0.31}, "work_function_eV": {"clean": 5.33, "with_it": 3.52}, "d_band_centre_of_the_bonded_atoms_when_clean_eV": -1.46, "moment_of_the_cell_μB": {"clean": 41.45, "with_it": 37.45}, "largest_move_of_a_slab_atom_Å": 0.2, "wavenumbers_cm-1": "351i 60 112 132 136 164 190 228 232 266 296 322 359 374 377 430 456 541 589 629 663 891 900 912 1022 1068 1070 1073 1084 1156 1191 1202 1218 1234 1365 1381 1392 1416 1422 1424 1440 1478 2889 2889 2902 2912 2935 2963 2972 3019 3039", "structure_Å": "C1 0.00 0.00 1.24; N2 -0.02 0.48 2.50; C3 -0.93 0.00 3.53; H4 -0.40 -0.09 4.49; H5 -1.79 0.68 3.64; H6 -1.30 -0.99 3.22; C7 0.72 1.73 2.70; H8 1.57 1.51 3.37; H9 0.06 2.46 3.21; C10 1.17 2.25 1.35; N11 2.48 3.47 1.96; C12 2.37 4.78 1.57; H13 2.61 5.51 2.37; C14 3.40 3.11 3.04; H15 4.38 3.59 2.86; H16 3.56 2.02 3.04; H17 3.00 3.43 4.01; Ni(s) -1.25 0.73 0.02; Ni(s) -0.01 -1.44 0.12; Ni(s) 1.27 0.75 0.09; Ni(s) 0.02 2.93 0.07; Ni(s) 2.57 2.80 0.15; Ni(s) 1.24 5.09 0.10; Ni(s) 3.69 5.03 0.08"}}, "run_times": ["a search for a fragment's poses with the learned potential PET-MAD (81 atoms): 1,107 s on 16 vCPUs (Intel Xeon).", "a search for a step's saddles with the learned potential PET-MAD (81 atoms): 599 s on 16 vCPUs (Intel Xeon).", "rev-vdW-DF2 search for a saddle and its ends in our DFT code, with the learned potential PET-MAD choosing the steps (81 atoms): 1,550 s on 16 vCPUs (AMD EPYC).", "rev-vdW-DF2 relaxation of a slab in our DFT code (64 atoms): 78 s on 16 vCPUs (AMD EPYC).", "rev-vdW-DF2 single point on a slab in our DFT code, with a search for lower electronic states, 3 runs (64 to 81 atoms): 116 to 168 s each on 16 vCPUs (AMD EPYC, Intel Xeon).", "r²SCAN+rVV10 single point on a slab in our DFT code, with a search for lower electronic states, 2 runs (64 to 81 atoms): 550 to 601 s each on 16 vCPUs (Intel Xeon).", "optB88-vdW single point on a slab in our DFT code, with a search for lower electronic states, 2 runs (64 to 81 atoms): 133 to 158 s each on 16 vCPUs (AMD EPYC).", "RPBE single point on a slab in our DFT code, with a search for lower electronic states, 2 runs (64 to 81 atoms): 264 to 316 s each on 16 vCPUs (Intel Xeon).", "searches for saddles and their ends with a learned potential, and not DFT (81 atoms): 17 s on one shared H100.", "rev-vdW-DF2 force constants of an adsorbate by finite differences in our DFT code, 3 runs (81 atoms): 648 to 1,620 s each on 16 vCPUs (AMD EPYC, Intel Xeon)."]}